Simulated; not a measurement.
{"formula": "SrFe2Sn2", "space_group": "Pmmn", "property": "relaxed structure and formation energy", "method": {"name": "r²SCAN", "program": "dft", "known_error": "On magnetic metals in our tests, it missed measured formation enthalpies by 0.08 eV per atom and volumes by 2% on average. Its competing phases and elements may have used any of our builds. Put on one zero, their energies agreed within 0.13 meV per atom in nine of ten, but about one magnetic run in fifty ended in another state."}, "notes": ["A learned potential took the relaxation's first steps, and DFT finished it. No distortion of lower symmetry was looked for, except any that an order of spins or orbitals brings, so the crystal may be unstable against one.", "The values with spin–orbit coupling rest on a further run, with no atom moved and the spins started along c. All the others leave it out.", "The hull is built from a list of measured and predicted phases of these elements, in the same method. Most of those were relaxed by a learned potential and then loosely by DFT, which in a few left the potential's cell as it was.", "In our tests the cohesive energies of 22 transition metals missed by 0.4 eV per atom on average, and a compound carries its elements' errors in proportion.", "The states at the Fermi level are averaged over about 0.1 eV.", "Our list of phases has no other structure of this formula, so none was compared.", "r²SCAN puts the magnetic metals Cr, Fe and Co too low in energy beside many of their compounds, so one that has been made can seem unstable, most of all where that element is among its competing phases. In our tests, the formation energies of CoSb, Co₂P, Zr₂Co, HfCo₂, FeGe, FeSi and Cr₃Si lay about 0.1 to 0.2 eV per atom above measured ones, but those of Pt's alloys with Cr or Fe (CrPt₃, FePt, FePt₃ and Fe₃Pt) lay about as far below. r²SCAN puts grey tin, the reference for Sn, about 0.1 eV per atom too far below white tin, the metal (against the real difference in Mehl et al., arXiv:2010.07168). So a metal's formation energy can be about 0.1 eV too high for each Sn atom, as our fit to measured intermetallics also finds, with a wide scatter. That changes its energy above the hull only where elemental Sn is a competing phase.", "r²SCAN can give a metal moments that are too large, or that the real one lacks, and can choose the wrong order."], "values": {"formation_energy_eV_per_atom": -0.108, "energy_above_hull_meV_per_atom": 254, "cohesive_energy_eV_per_atom": 3.64, "band_gap_eV": 0.0, "states_at_fermi_level_per_eV_per_atom": 0.57, "unenhanced_sommerfeld_coefficient_mJ_per_K2_per_mol_of_atoms": 1.35, "density_g_per_cm3": 6.29, "volume_Å3_per_atom": 23.05, "magnetic_order": "antiferromagnetic", "kind_of_order_is_decided_in_this_method": true, "net_moment_μB_per_formula_unit": 0.0, "formation_energy_with_spin_orbit_eV_per_atom": -0.109, "band_gap_with_spin_orbit_eV": 0.0, "states_at_fermi_level_with_spin_orbit_per_eV_per_atom": 0.57, "dimensions_of_bonding": 3, "is_polar": false, "nearest_neighbours_Å": {"Fe–Sn": 2.65, "Sr–Fe": 3.4}, "neighbours": {"Sr": "6 Fe (2 at 3.40 and 4 at 3.67 Å) and 8 Sn (4 at 3.42 and 4 at 3.54 Å)", "Fe": "4 Sn (2 at 2.65, 1 at 2.66 and 1 at 2.71 Å), 2 Fe at 2.69 Å and 3 Sr (1 at 3.40 and 2 at 3.67 Å) [2 more Fe at 3.64 Å]", "Sn": "4 Fe (2 at 2.65, 1 at 2.66 and 1 at 2.71 Å), 1 Sn at 3.05 Å and 4 Sr (2 at 3.42 and 2 at 3.54 Å)"}, "lowest_mixture_of_other_formulas": [{"formula": "SrSn2", "space_group": "P6_3mc", "share_of_atoms": 0.6, "formation_energy_eV_per_atom": -0.604, "structure_is_by_analogy": true}, {"formula": "Fe", "share_of_atoms": 0.4}], "energy_above_that_mixture_meV_per_atom": 254}, "structure": {"origin_choice": 2, "cell": {"a": 4.309, "b": 11.799, "c": 4.533}, "sites": [["Sr", "2a", 0.25, 0.25, 0.2048], ["Fe", "4e", 0.25, 0.0018, 0.823], ["Sn", "4e", 0.25, 0.6206, 0.3161]], "relaxed_in": "r²SCAN", "before_relaxation": {"source": "a guess, made by putting other elements into a known structure and scaling its cell", "space_group": "I4/mmm", "cell": {"a": 4.269, "c": 12.058}, "sites": [["Sr", "2a", 0, 0, 0], ["Fe", "4d", 0, 0.5, 0.25], ["Sn", "4e", 0, 0, 0.3662]]}}, "notes_on_the_results": {"notes": ["The crystal's relaxation began in space group I4/mmm with 5 atoms in the primitive cell, and didn't keep that symmetry.", "The formation energy is relative to fcc Sr (ferromagnetic in r²SCAN, unlike the real metal; the moments lower that metal by about 8 meV per Sr atom), ferromagnetic bcc Fe and grey Sn."]}, "run_times": {"relaxation_and_ground_state": ["The learned potential PET-OMat, first guess at the structure, which DFT may not use (5 atoms): 7 s on 4 vCPUs (Intel Xeon).", "r²SCAN single point, 11 runs: from 4 s (5 atoms, 400 k-points, light settings) to 14 s (10 atoms, 196 k-points, spin-polarised, light settings) on 4 vCPUs (AMD EPYC), summing to 1.8 min.", "r²SCAN single point, 10 runs (spin-polarised): from 15 s (10 atoms, 288 k-points, light settings) to 44 s (20 atoms, 192 k-points) on 16 vCPUs (AMD EPYC), summing to 4.0 min.", "r²SCAN relaxation, 5 runs (spin-polarised): from 11 s (5 atoms, 400 k-points, 7 steps) to 63 s (20 atoms, 108 k-points, 10 steps) on 16 vCPUs (AMD EPYC), summing to 2.6 min.", "r²SCAN single point (5 atoms, 400 k-points, spin-polarised, light settings): 14 s on 4 vCPUs (AMD EPYC).", "r²SCAN single point (20 atoms, 128 k-points, spin-polarised, light settings): 28 s on 16 vCPUs (AMD EPYC).", "r²SCAN single point with band energies (20 atoms, 192 k-points, bands at 117 k-points, spin-polarised): 77 s on 16 vCPUs (AMD EPYC).", "r²SCAN single point with density of states (20 atoms, 48 k-points, 384-point k-mesh for the density of states, spin-polarised): 51 s on 16 vCPUs (AMD EPYC).", "r²SCAN+SOC single point with density of states (20 atoms, 48 k-points, 384-point k-mesh for the density of states): 2.5 min on 16 vCPUs (AMD EPYC).", "Together these used 3.3 vCPU-hours."]}}